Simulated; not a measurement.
{"formula": "Rb(NH3)2F", "space_group": "C2/c", "property": "band gap", "method": {"name": "HSE06, without phonons or spin–orbit coupling, but for the values that name the coupling", "program": "dft"}, "structure": {"cell": {"a": 6.336, "b": 11.369, "c": 5.599, "beta": 99.85}, "sites": [["Rb", "4e", 0, 0.1634, 0.25], ["N", "8f", 0.2317, 0.4275, 0.1181], ["H", "8f", 0.1039, 0.3907, 1.0077], ["H", "8f", 0.1718, 0.1417, 0.8165], ["H", "8f", 0.1831, 0.4661, 0.2629], ["F", "4e", 0, 0.7269, 0.25]], "relaxed_in": "r²SCAN", "starting_structure": "a calculated one from the Alexandria database"}, "values": {"band_gap_eV": 6.13, "gap_type": "direct", "valence_top_at": "Γ", "conduction_bottom_at": "Γ", "least_direct_gap_eV": 6.13, "band_gap_with_spin_orbit_eV": 6.13}, "ground_state": {"method": "r²SCAN", "program": "dft", "energy_above_hull_meV_per_atom": 18, "band_gap_eV": 5.11, "magnetic_order": "none"}, "notes_on_the_results": {"notes": ["Spin–orbit coupling doesn't change the gap in r²SCAN on this structure, and so is taken not to change HSE06's."], "on_the_method": {"known_error": "In our tests on 19 halides to which it gave over 6 eV, HSE06 was 2 eV narrower than the measured gap on average."}}, "run_times": {"this_property": ["HSE06 single point with band energies (20 atoms, 30 k-points, bands at 4 k-points): 9 s on 16 vCPUs (Intel Xeon).", "r²SCAN+SOC single point with band energies (20 atoms, 45 k-points, with a search for the band edges over many further k-points): 15 s on 16 vCPUs (Intel Xeon).", "Together these used 6.4 vCPU-minutes.", "Of these, the runs added for a study of the band edges with spin–orbit coupling (methods run: r²SCAN+SOC) used 4.0 vCPU-minutes.", "A calculation may also rest on runs that weren't added for it."]}}